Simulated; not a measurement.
{"formula": "C10H6N4O4", "space_group": "P2_1/c", "property": "refractive index and optical absorption", "method": {"name": "r²SCAN+rVV10 by independent particles, moved to HSE06's gap, without excitons, local fields, phonons or spin–orbit coupling", "program": "dft", "known_error": "In our tests on three crystals of molecules or rare-gas atoms the refractive index was 6 to 9% too high, partly because their relaxed cells are denser than the measured ones."}, "notes": ["Local fields, which are strong in a molecule or a molecular ion, would lower the index most along its bonds, and can halve the birefringence, though they hardly changed a carbonate's.", "The onsets rest on HSE06's gap, which is too narrow in such crystals, and leave out excitons, which lower a real edge and so take back much of that error, or reverse it. In our two tests, that gap lay 0.3 and 0.4 eV above the measured edge of absorption.", "Coordinates of k are in the reciprocal axes of the conventional cell.", "The remaining notes are on the crystal's structure and ground state.", "In a crystal of molecules, the gap in r²SCAN+rVV10 was typically 35 to 45% narrower than by G₀W₀ in our tests."], "values": {"refractive_index_at_long_wavelengths": 1.88, "electronic_permittivity": 3.53, "refractive_index_at_589_nm": 1.97, "refractive_index_at_589_nm_by_polarisation": {"at 34° from c": 1.7, "along b": 1.93, "at 38° from a": 2.23}, "birefringence_at_long_wavelengths": 0.457, "birefringence_at_589_nm": 0.536, "abbe_number": 12, "onset_of_direct_absorption_at_1_per_μm_eV": 3.09, "onset_above_band_gap_eV": 0.0, "onset_of_direct_absorption_at_10_per_μm_eV": 3.35, "direct_absorption_at_589_nm_per_μm": 0, "efficiency_of_an_ideal_solar_cell_0.5_μm_thick_by_direct_absorption_percent": 3.5}, "structure": {"cell": {"a": 5.77, "b": 5.424, "c": 15.588, "beta": 94.82}, "sites": [["C", "4e", 0.0153, 0.2192, 0.4301], ["C", "4e", 0.0718, 0.5685, 0.5335], ["C", "4e", 0.1279, 0.6029, 0.1327], ["C", "4e", 0.3494, 0.6884, 0.1574], ["C", "4e", 0.4175, 0.5978, 0.6172], ["H", "4e", 0.1882, 0.1529, 0.4495], ["H", "4e", 0.4623, 0.5961, 0.206], ["H", "4e", 0.4127, 0.4816, 0.3651], ["O", "4e", 0.1581, 0.6844, 0.848], ["O", "4e", 0.167, 0.216, 0.731], ["N", "4e", 0.0392, 0.1152, 0.675], ["N", "4e", 0.2826, 0.0227, 0.0576]], "relaxed_in": "r²SCAN+rVV10", "starting_structure": "a measured one from the Crystallography Open Database"}, "ground_state": {"method": "r²SCAN+rVV10", "program": "dft", "energy_above_hull_meV_per_atom": 499, "magnetic_order": "none"}, "notes_on_the_results": {"notes": ["Every transition is moved up by 0.77 eV, which makes the least direct gap 3.09 eV, as in HSE06. That is also its band gap.", "The transition across r²SCAN+rVV10's least direct gap, at a point near k = (0.5, 0.48, −0.08), is weak: its Kane energy 2|p|²/m is 0.35 eV, as a mean over polarisations. Several states lie at each end, and the Kane energy is summed over those at one end. The first transition at that point whose mean Kane energy is 1 eV or more lies 1.34 eV higher.", "Some polarisation reaches 1 per μm at 3.09 eV, and at 3.31 eV all of them do, a spread of 0.22 eV. The first polarisation lies at 47° from a and the last along b, 90° apart.", "Up to 10 eV, the mean ε₂, smoothed by 0.1 eV, has 5 peaks, of which the lowest in energy and the most prominent are 1.2 at 3.4 eV, 5.9 at 4.8 eV, 2.9 at 6.1 eV and 1.5 at 8.0 eV.", "Sunlight (AM1.5G) offers 1.4 mA/cm² above the band gap of 3.09 eV, of which a film 500 nm thick on a mirror, with no reflection at its front, absorbs 1.4. With only the radiative loss of a perfect absorber with that gap, a film's efficiency would be 3.5%.", "The remaining notes are on the crystal's structure and ground state.", "Its volume ends 8% smaller than in the measured structure from which it began. The calculation leaves out thermal and zero-point expansion."]}, "run_times": {"this_property": ["HSE06 single point with band energies (48 atoms, 18 k-points, bands at 8 k-points): 64 s on 16 vCPUs (Intel Xeon).", "r²SCAN+rVV10 single point with independent-particle optics (48 atoms, 40 k-points, 20-point k-mesh for the optics, 207 bands, k·p interpolation between the k-points): 16 s on 16 vCPUs (AMD EPYC).", "r²SCAN+rVV10 single point with independent-particle optics (48 atoms, 40 k-points, 1 k-point for the optics, 63 empty bands): 27 s on 16 vCPUs (Intel Xeon).", "Together these used 29 vCPU-minutes."]}}